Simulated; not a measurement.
{"formula": "ZnS", "space_group": "P3m1", "property": "point defect", "of": {"defect": "Li on Zn's site", "site": ["Zn", "1b", "1/3", "2/3", 0.1251]}, "method": {"name": "HSE06 supercell at one k-point, with the atoms held where r²SCAN left them after a search in PBEsol, and corrected for its size", "program": "VASP 6.6.1, with our DFT code for the band gap and the permittivities, and pydefect 0.10.1 for the correction", "known_error": "Only two deep acceptors' levels were checked, which were 0.06 and 0.13 eV deeper than measured; it binds localised holes less deeply than our study in r²SCAN, by up to 2 eV in the widest gaps."}, "notes": ["Only the nearest neighbours are listed, so longer bonds may be left out.", "The remaining notes are on the crystal's structure and ground state.", "The gap in r²SCAN is typically 20 to 30% too narrow, by our tests."], "caution": "Some of these results are doubtful; see the notes after them.", "structure": {"cell": {"a": 3.81, "c": 24.91}, "sites": [["Zn", "1a", 0, 0, 0], ["Zn", "1a", 0, 0, 0.2504], ["Zn", "1a", 0, 0, 0.6253], ["Zn", "1b", "1/3", "2/3", 0.1251], ["Zn", "1b", "1/3", "2/3", 0.3755], ["Zn", "1b", "1/3", "2/3", 0.7502], ["Zn", "1c", "2/3", "1/3", 0.5004], ["Zn", "1c", "2/3", "1/3", 0.8751], ["S", "1a", 0, 0, 0.0937], ["S", "1a", 0, 0, 0.3442], ["S", "1a", 0, 0, 0.719], ["S", "1b", "1/3", "2/3", 0.2189], ["S", "1b", "1/3", "2/3", 0.4691], ["S", "1b", "1/3", "2/3", 0.8439], ["S", "1c", "2/3", "1/3", 0.594], ["S", "1c", "2/3", "1/3", 0.9688]], "relaxed_in": "r²SCAN", "starting_structure": "a calculated one from the Materials Project"}, "values": {"host_band_gap_eV": 3.38, "stable_charges": [0, -1], "further_charges_may_be_stable": true, "transition_levels": [{"charges": "0/-1", "above_valence_band_eV": null, "below_conduction_band_eV": null}]}, "ground_state": {"method": "r²SCAN", "program": "our DFT code", "energy_above_hull_meV_per_atom": 0, "magnetic_order": "none"}, "notes_on_the_results": {"notes": ["Charges from +1 to −1 were calculated, in a supercell of 112 atoms whose images lie 10.1 Å apart. There, at one mean-value k-point, away from Γ, VASP relaxed eleven defect structures with PBEsol, and then, with r²SCAN, the best at each charge that the defect held. A relaxation stops, often at its first step in the second functional, once it is predicted to gain under 4 meV more in the first or 8 meV in the second, and that gain is counted. One that runs out of steps may have up to 50 meV left. The size correction (after Kumagai and Oba) uses a static permittivity of 8.5 to 8.6 by axis. Of three sites it is on the one that is lowest at a charge of −1, by 0.01 and 0.02 eV in PBEsol. Its other charges were started only there, and on another site its levels may differ. Of the eight sites that Zn has, only three were calculated.", "VASP then ran HSE06 on four of the defect's structures and on the perfect cell, with the atoms held. Those are the states that were stable in r²SCAN or might become so, and the hybrid hasn't tested any other charge. The valence-band top is the perfect cell's highest level, moved by r²SCAN's step from its k-point to the true top, and the gap of 3.4 eV is HSE06's by our DFT code.", "As the Fermi level rises through the gap, the defect's charge goes from 0 to −1. (0/−1) isn't settled: at a charge of 0, the study in r²SCAN, with self-interaction taken out, traps its hole, and the hybrid binds it less than that study does, and by under 0.6 eV if at all, on a structure from that study. Whatever that state's energy, the charges +1 and −1 cross 0.11 eV above the valence-band top and 3.28 eV below the conduction-band bottom, so the acceptor level is at least that deep. It isn't known whether the defect can turn positive.", "Counting from the valence-band top, the study from r²SCAN's energies, in the same gap, has (0/−1) at 0.42 eV. That study's energy at a charge of 0 isn't plain r²SCAN's, whose self-interaction tends to spread a carrier. The trapped hole's energy is taken from its orbital, as calculated in the same structure without that carrier.", "At a charge of −1, it has 4 S at 2.37 Å, where Zn had 4 S at 2.34 Å.", "With self-interaction taken out, the study in r²SCAN traps a hole 0.42 eV from the valence-band top, at a charge of 0. Methods can differ by half an eV or more on such a carrier, even on one structure.", "These further numbers aren't settled. A state at a charge of 0 isn't counted, since a carrier is bound less than in r²SCAN with its self-interaction taken out. If it is counted, then by HSE06's own states, at +1, 0 and −1, (0/−1) lies 0.23 eV above the valence-band top.", "No starting structure put a second hole into the first one's distortion, so a state with two may lie lower than any here, which would deepen its level or add one.", "HSE06 often makes so wide a gap too narrow, by a few tenths of an eV or, in the widest, by over 2 eV, so levels may lie further from one edge or both than is given, and one just inside the true gap may be missed.", "Another form of this crystal is 1 meV per atom lower, so this one may be unstable to a distortion that this supercell can't hold."]}, "run_times": {"this_property": ["Our DFT code, r²SCAN single point (16 atoms, 36 k-points): 10 s on 4 vCPUs (AMD EPYC).", "Our DFT code, HSE06 single point (16 atoms, 36 k-points): 42 s on 16 vCPUs (AMD EPYC).", "Our DFT code, r²SCAN single point with band energies (16 atoms, 144 k-points, bands at 4 k-points): 22 s on 4 vCPUs (AMD EPYC).", "Our DFT code, r²SCAN DFPT Γ-point phonons, permittivity and Born charges with their ground state (16 atoms, 98 k-points, further k-points of its own for the field's response): 89 s on 16 vCPUs (AMD EPYC).", "pydefect, finite-size charge corrections, 19 runs: 2 to 8 s each on 4 vCPUs, summing to 59 s.", "Its runs, timed or not, include those on the perfect crystal, and the semilocal search for the defect's structures."]}}